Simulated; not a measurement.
{"formula": "TlCaBiI6", "space_group": "P312", "property": "effective masses", "method": {"name": "r²SCAN+rVV10 without spin–orbit coupling or phonons, as the bare bands' conductivity masses, averaged over each edge's carriers at 300 K", "program": "The DFT code and BoltzTraP2 26.3.1", "known_error": "Without spin–orbit coupling, masses in compounds of Tl, Pb, Bi, Po or At can be far off, and in our tests on two lead chalcogenides were about four times the measured ones or more."}, "notes": ["A carrier's mass is the harmonic mean over directions.", "The distance to the next band is the least at one k-point, among the states within 0.1 eV of the edge.", "Spin–orbit coupling on its heavy atoms can change the masses markedly.", "Coordinates of k are in the reciprocal axes of the conventional cell.", "The remaining notes are on the crystal's structure and ground state.", "Without spin–orbit coupling, the gap in r²SCAN+rVV10 of a compound of Pb, Bi or Po can be far wider than the real one, as it is in PbTe and Bi₂Te₃.", "With spin–orbit coupling a gap in r²SCAN+rVV10 is usually too narrow, so it needn't be nearer the real one than the gap without."], "caution": "Some of these results are doubtful; see the notes after them.", "values": {"electron_mass_mₑ": 0.71, "electron_masses_by_direction_mₑ": {"in the ab plane": 0.94, "along c": 0.47}, "electron_density_of_states_mass_mₑ": 3.3, "effective_density_of_conduction_states_at_300_K_per_cm3": 1.5e+20, "conduction_bottom_at": "near k = (0.09, 0.09, 0.4)", "distance_to_the_next_conduction_band_eV": 0.0, "hole_mass_mₑ": 1.6, "hole_masses_by_direction_mₑ": {"in the ab plane": 1.3, "along c": 3.0}, "hole_density_of_states_mass_mₑ": 1.8, "effective_density_of_valence_states_at_300_K_per_cm3": 6.3e+19, "valence_top_at": "Γ", "distance_to_the_next_valence_band_eV": 0.33}, "structure": {"cell": {"a": 7.893, "c": 7.39}, "sites": [["Tl", "1a", 0, 0, 0], ["Ca", "1d", "1/3", "2/3", 0.5], ["Bi", "1f", "2/3", "1/3", 0.5], ["I", "6l", 0.3639, 0.0031, 0.7439]], "relaxed_in": "r²SCAN+rVV10", "starting_structure": "a calculated one from the Alexandria database"}, "ground_state": {"method": "r²SCAN+rVV10", "program": "dft", "energy_above_hull_meV_per_atom": 32, "magnetic_order": "none"}, "notes_on_the_results": {"notes": ["With spin–orbit coupling the valence top is at a point near k = (0, 0, 0.17), so the holes' masses may differ from these."]}, "run_times": {"this_property": ["r²SCAN+rVV10 single point with band energies, 2 runs (9 atoms, 3×3×3 k-mesh): 15 s (bands at 1 k-point) and 35 s (bands at 24 k-points) on 4 vCPUs (Intel Xeon).", "r²SCAN+rVV10 single point with band energies, 5 runs (9 atoms, 3×3×3 k-mesh): from 15 s (bands at 258 k-points) to 50 s (bands at 320 k-points) on 16 vCPUs (Intel Xeon), summing to 2.4 min.", "BoltzTraP2, band interpolation and Boltzmann transport (9 atoms, 5 bands, 659 irreducible k-points): 11 s on 4 vCPUs (Intel Xeon).", "Together these used 42 vCPU-minutes."]}}